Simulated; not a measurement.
{"material": "amorphous Pb₂₆Al₁₇Bi₁₂Te₄₅ oxide", "nominal_atomic_percent": {"Al": 6.55, "Bi": 4.62, "O": 61.46, "Pb": 10.02, "Te": 17.34}, "how_its_cells_were_made": "The learned potential PET-MAD-S 1.6 cooled 6 melts of about 100 atoms (starting temperature 3200 to 3500 K) at 71 to 77 K/ps, with its pressure corrected to DFT's, to 45% of their starting temperature, and then to 300 K in a few ps. VASP, in r²SCAN+rVV10 without spin, then relaxed each glass's atoms and volume at 0 K. Springs kept the hot anions from pairing. So fast a quench leaves more disorder than a real glass has, and the composition may really crystallise or unmix.", "cell": "Number 6 of 6. One cell's values scatter about the glass's.", "atoms_in_the_cell": {"Al": 6, "Bi": 4, "O": 61, "Pb": 10, "Te": 18}, "structure": {"method": "A learned potential's quench, last relaxed in r²SCAN+rVV10 by our DFT code.", "cubic_cell_side_angstrom": 11.869, "positions_angstrom": {"Al": [[8.7, 4.18, 2.57], [11.32, 0.23, 1.62], [1.41, 2.69, 1.14], [9.49, 7.69, 7.06], [6.77, 10.86, 2.94], [11.47, 2.58, 3.64]], "Bi": [[9.48, 0.19, 4.43], [9.2, 9.79, 0.76], [7.17, 5.27, 5.44], [7.94, 1.19, 0.12]], "O": [[3.11, 2.24, 0.88], [11.71, 2.69, 5.41], [0.73, 5.09, 9.46], [0.55, 8.05, 0.13], [1.04, 3.92, 11.79], [7.46, 3.14, 1.8], [8.18, 11.49, 7.33], [5.11, 5.08, 6.68], [9.47, 4.9, 1.15], [9.46, 9.04, 5.88], [9.71, 7.65, 1.68], [6.07, 7.17, 4.95], [5.34, 6.77, 11.07], [4.8, 0.86, 4.13], [5.09, 10.39, 2.85], [1.35, 7.71, 9.23], [7.48, 10.98, 11.32], [4.94, 4.13, 11.71], [10.08, 10.17, 3.46], [11.15, 7.35, 7.59], [1.8, 11.13, 6.04], [3.51, 0.18, 10.85], [7.02, 0.65, 2.33], [7.57, 9.63, 2.02], [11.24, 7.78, 4.22], [3.67, 6.35, 8.88], [0.11, 10.21, 8.0], [3.08, 7.49, 1.47], [2.22, 6.22, 3.86], [1.5, 2.19, 9.66], [5.6, 1.27, 0.17], [9.21, 1.99, 6.63], [0.02, 10.48, 1.22], [0.52, 1.23, 0.63], [2.47, 10.06, 0.47], [9.64, 0.2, 1.15], [4.3, 2.28, 7.12], [9.92, 3.39, 3.53], [7.63, 3.4, 10.83], [4.66, 8.29, 7.08], [11.5, 2.94, 7.96], [6.59, 5.12, 9.45], [4.76, 5.65, 2.91], [8.74, 6.47, 6.12], [9.11, 4.22, 8.39], [4.41, 8.98, 9.81], [8.84, 8.49, 8.46], [8.54, 1.54, 9.37], [8.26, 8.5, 10.99], [2.39, 4.17, 6.99], [0.94, 3.18, 2.73], [0.12, 5.98, 1.96], [10.87, 11.68, 6.01], [4.72, 10.88, 5.95], [6.75, 2.73, 4.38], [9.48, 10.82, 9.63], [1.89, 8.21, 6.63], [11.3, 0.85, 3.26], [7.82, 5.5, 3.4], [3.82, 8.8, 4.43], [7.43, 10.85, 4.55]], "Pb": [[1.62, 1.95, 7.02], [2.24, 6.31, 10.87], [4.71, 10.23, 0.0], [11.14, 8.82, 9.63], [6.42, 7.16, 2.53], [6.02, 1.23, 6.08], [0.1, 5.63, 4.14], [6.97, 9.66, 6.33], [1.29, 11.68, 10.85], [3.18, 10.01, 7.76]], "Te": [[3.89, 10.96, 4.23], [1.13, 6.77, 7.62], [10.64, 6.31, 0.72], [6.47, 5.12, 11.39], [4.13, 7.32, 5.52], [9.61, 0.43, 8.18], [9.53, 8.43, 4.04], [7.58, 3.34, 8.93], [10.35, 3.5, 6.59], [4.05, 4.04, 7.83], [5.97, 2.26, 2.74], [0.21, 10.16, 6.12], [4.13, 2.02, 11.19], [5.22, 7.38, 9.2], [3.02, 5.76, 2.23], [0.15, 3.44, 10.13], [1.31, 9.03, 1.53], [7.83, 9.77, 9.69]]}}, "density": {"method": "The volume that VASP's r²SCAN+rVV10 gave after the learned potential's quench.", "known_error": "It was 4% from the measured density (root mean square) in 45 oxide glasses and dense films.", "g_per_cm3": 6.3}, "thermal_conductivity": {"method": "Calculated by the harmonic theory of Allen and Feldman, in r²SCAN+rVV10 without spin, by our plane-wave PAW DFT code. That relaxed the cell's atoms again at its volume, to 0.003 eV/Å, and found its force constants by perturbation theory, at 500 eV and Γ. They were interpolated to 4×4×4 wavevectors, with the long-ranged forces of the Born charges. A mode's diffusivity sums its couplings to the others by the heat flux, and we gave that sum's delta function a Gaussian's standard deviation of 0.89 meV, which is four spacings of the lower half of the modes. The modes have Bose–Einstein statistics, and the structure is frozen at every temperature. Anharmonicity, the long free paths of sound waves, any electrons' heat and a film's interfaces are left out.", "known_error": "It usually reads low, and it failed its check on films. For about 55 bulk oxide glasses at room temperature, it gave a median 0.8 of the measured value, and 0.65 to 1.1 for eight in ten. About a quarter of those were measured as diffusivities, which we multiplied by our own heat capacities. For 19 oxide and nitride films the median was 0.8 too, but that range was 0.5 to 1.6, and it predicted the changes between one laboratory's films no better than assuming none. In–Zn and In–Ga–Zn oxides read 0.45 to 0.75, and no oxide of Hf or Zr could be checked. Other temperatures are nearly unchecked, and the cold values can be much lower still, as Si₃N₄'s was at 100 K.", "cautions": ["Some of these results are doubtful; see the notes after them."], "at_300_k_w_per_m_k": 0.425, "along_x_y_and_z_at_300_k_w_per_m_k": [0.419, 0.462, 0.392], "by_temperature_w_per_m_k": {"100 K": 0.26, "150 K": 0.326, "200 K": 0.371, "250 K": 0.402, "300 K": 0.425, "400 K": 0.452, "500 K": 0.468, "600 K": 0.477}, "notes_on_the_results": {"cautions": ["In this cell, some interpolated modes away from Γ are imaginary, and are left out."]}}, "dielectric_response": {"method": "Perturbation theory in r²SCAN+rVV10 by our DFT code, on a shifted 2×2×2 mesh, with the ions' part from the harmonic modes at Γ. One soft mode can dominate that part in a cell.", "known_error": "These weren't themselves checked against measurements. In 356 oxide cells both constants were a median 2% above those of a method in VASP, whose static constant erred by about 25% against measured oxides. That one was 1.6 to 1.8 times too high for five of nine films with much La or Zr, and only 0.4 to 0.6 of the four highest measured constants, those of Nb₂O₅, SrTa₂O₆, LaLuO₃ and a bismuth borate.", "electronic_dielectric_constant": 4.29, "static_dielectric_constant": 20.2, "mean_born_charges_e": {"Al": 2.99, "Bi": 4.18, "O": -2.2, "Pb": 3.07, "Te": 3.83}}, "run_times": ["r²SCAN+rVV10 relaxation, perturbation theory with a field and Allen–Feldman sums in our DFT code (99 atoms): 724 s on 16 vCPUs (AMD EPYC)."]}